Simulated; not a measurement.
{"formula": "MgGa2SiN4", "space_group": "I-42m", "property": "surface energy and band edges", "of": {"face": "(1 0 1)", "terminations": ["Mg, with N at 0.63 Å beneath it as cut", "N, with Ga at 0.37 Å beneath it as cut"]}, "method": {"name": "r²SCAN on a slab", "program": "dft"}, "notes": ["The cut breaks 9.1 Ga–N (1.95 Å) and 9.1 Mg–N (2.06 Å) bonds per nm², for the two new faces together.", "The slab's two sides differ, so its energy and stress are their means, and any pair of numbers is in the order of the terminations.", "The slab is bare and stoichiometric. A learned potential (PET-OMat) chose its cut.", "The remaining notes are on the crystal's structure and ground state.", "The gap in r²SCAN is typically 20 to 30% too narrow, by our tests."], "caution": "Some of these results are doubtful; see the notes after them.", "structure": {"cell": {"a": 4.538, "c": 8.505}, "sites": [["Mg", "2a", 0, 0, 0], ["Ga", "4d", 0, 0.5, 0.25], ["Si", "2b", 0, 0, 0.5], ["N", "8i", 0.2211, 0.2211, 0.3793]], "relaxed_in": "r²SCAN", "starting_structure": "a calculated one from the Alexandria database", "slab": {"atoms": 40, "thickness_A": 20.0, "surface_cell": {"a": 4.54, "b": 5.33, "gamma": 115.2}}}, "values": {"mean_surface_energy_J_per_m2": null, "ionisation_energy_eV": null, "electron_affinity_eV": null}, "ground_state": {"method": "r²SCAN", "program": "dft", "energy_above_hull_meV_per_atom": 29, "magnetic_order": "none"}, "notes_on_the_results": {"notes": ["As cut, the slab has an electric field inside, from a polar cut or from charge that passes between its sides, and it wasn't relaxed. Another termination of this face needn't have one. Such a field tilts a slab's levels, and makes its energy depend on its thickness. So its figures are unreliable, and none is given as a value."], "on_the_method": {"known_error": "None applies, since it gives no value."}}, "run_times": {"this_property": ["The learned potential PET-OMat, first guess at the structure, which DFT may not use (8 atoms): 9 s on 4 vCPUs (AMD EPYC).", "The learned potential PET-OMat, screening and relaxations of candidate slabs, 4 runs (at most 128 atoms): from 50 s (1 face) to 11 min (13 faces) on 16 vCPUs, summing to 15 min.", "r²SCAN single point, 3 runs (cell with vacuum): from 15 s (48 atoms, 16 k-points) to 32 s (88 atoms, 10 k-points) on 16 vCPUs, summing to 76 s.", "r²SCAN single point, 9 runs: from 7 s (16 atoms, 90 k-points) to 3.2 min (48 atoms, 99 k-points, cell with vacuum) on 4 vCPUs, summing to 8.1 min.", "r²SCAN relaxation in a fixed cell, 2 runs (cell with vacuum, 5 steps): 54 s (32 atoms, 16 k-points) and 57 s (56 atoms, 8 k-points) on 4 vCPUs (AMD EPYC).", "r²SCAN relaxation in a fixed cell, 2 runs (cell with vacuum, 5 steps): 21 s (48 atoms, 16 k-points) and 45 s (88 atoms, 8 k-points) on 16 vCPUs (AMD EPYC).", "r²SCAN single point with band energies, 3 runs (cell with vacuum): from 19 s (48 atoms, 16 k-points, bands at 24 k-points) to 2.3 min (80 atoms, 15 k-points, bands at 18 k-points) on 16 vCPUs, summing to 4.6 min.", "HSE06 single point with band energies (8 atoms, 75 k-points, bands at 3 k-points): 16 s on 16 vCPUs (Intel Xeon).", "r²SCAN single point with band energies (8 atoms, 75 k-points, bands at 1 k-point): 6 s on 4 vCPUs (Intel Xeon 6975P-C).", "r²SCAN single point, 5 runs: from 12 s (8 atoms, 120 k-points) to 2.0 min (8 atoms, 2,244 k-points) on 4 vCPUs (Intel Xeon), summing to 3.7 min.", "r²SCAN single point, 4 runs (cell with vacuum): from 11 s (48 atoms, 15 k-points) to 60 s (40 atoms, 132 k-points) on 16 vCPUs, summing to 2.7 min.", "HSE06 single point, 3 runs (cell with vacuum): from 27 s (32 atoms, 9 k-points) to 86 s (56 atoms, 3 k-points) on 16 vCPUs, summing to 2.5 min.", "r²SCAN relaxation in a fixed cell, 2 runs (8 k-points, cell with vacuum): 26 s (80 atoms, 6 steps) and 46 s (48 atoms, 5 steps) on 16 vCPUs.", "Together these used 8.5 vCPU-hours.", "These runs were for 5 cuts of its faces together."]}}